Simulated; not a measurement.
{"formula": "YZr2Cu", "space_group": "P4mm", "property": "relaxed structure and formation energy", "method": {"name": "r²SCAN", "program": "dft", "known_error": "On alloys and other crystals with few anions or none in our tests, it missed measured formation enthalpies by 0.05 eV per atom and volumes by 1.5% on average. Its competing phases and elements may have used any of our builds. Put on one zero, their energies agreed within 0.13 meV per atom in nine of ten, but about one magnetic run in fifty ended in another state."}, "notes": ["A learned potential took the relaxation's first steps, and DFT finished it. No distortion of lower symmetry was looked for, except any that an order of spins or orbitals brings, so the crystal may be unstable against one.", "The hull is built from a list of measured and predicted phases of these elements, in the same method. Most of those were relaxed by a learned potential and then loosely by DFT, which in a few left the potential's cell as it was.", "In our tests the cohesive energies of 22 transition metals missed by 0.4 eV per atom on average, and a compound carries its elements' errors in proportion.", "The states at the Fermi level are averaged over about 0.1 eV.", "A label such as Zr1 counts that element's sites, in the structure's order.", "The formation energy is relative to hcp Y (ferromagnetic in r²SCAN, unlike the real metal; the moments lower that metal by about 40 meV per Y atom), ω-Zr (lower in r²SCAN than its usual form) and fcc Cu.", "Our list of phases has no other structure of this formula, so none was compared."], "values": {"formation_energy_eV_per_atom": -0.048, "energy_above_hull_meV_per_atom": 73, "cohesive_energy_eV_per_atom": 4.9, "band_gap_eV": 0.0, "states_at_fermi_level_per_eV_per_atom": 0.97, "unenhanced_sommerfeld_coefficient_mJ_per_K2_per_mol_of_atoms": 2.29, "density_g_per_cm3": 6.22, "volume_Å3_per_atom": 22.35, "magnetic_order": "none", "dimensions_of_bonding": 3, "is_polar": true, "nearest_neighbours_Å": {"Zr–Cu": 2.79, "Y–Cu": 3.04, "Zr–Zr": 3.13}, "neighbours": {"Y": "4 Cu at 3.04 Å, 4 Y at 3.29 Å and 5 Zr (1 at 3.49 and 4 at 3.54 Å)", "Zr1": "4 Cu at 2.79 Å, 8 Zr (4 at 3.13 and 4 at 3.29 Å) and 1 Y at 3.49 Å", "Zr2": "8 Zr (4 at 3.13 and 4 at 3.29 Å) and 4 Y at 3.54 Å", "Cu": "4 Zr at 2.79 Å, 4 Y at 3.04 Å and 4 Cu at 3.29 Å"}, "lowest_mixture_of_other_formulas": [{"formula": "YCu", "space_group": "Pnma", "share_of_atoms": 0.5, "formation_energy_eV_per_atom": -0.242, "structure_is_from": "the Materials Project"}, {"formula": "Zr", "share_of_atoms": 0.5}], "energy_above_that_mixture_meV_per_atom": 73}, "structure": {"cell": {"a": 3.293, "c": 8.246}, "sites": [["Y", "1a", 0, 0, 0], ["Zr", "1a", 0, 0, 0.4227], ["Zr", "1b", 0.5, 0.5, 0.6761], ["Cu", "1b", 0.5, 0.5, 0.2372]], "relaxed_in": "r²SCAN", "before_relaxation": {"source": "a calculated one from the Alexandria database", "space_group": "P4mm", "cell": {"a": 3.304, "c": 8.18}, "sites": [["Y", "1a", 0, 0, 0], ["Zr", "1a", 0, 0, 0.434], ["Zr", "1b", 0.5, 0.5, 0.6908], ["Cu", "1b", 0.5, 0.5, 0.2408]]}}, "notes_on_the_results": {"notes": ["No lower state came from starting with parallel or opposed spins. The first, coarse run had moments, which died in the relaxation."]}, "run_times": {"relaxation_and_ground_state": ["The learned potential PET-MAD, first guess at the structure, which DFT may not use (4 atoms): 11 s on 4 vCPUs (AMD EPYC).", "r²SCAN single point, 16 runs: from 6 s (4 atoms, 384 k-points, light settings) to 50 s (8 atoms, 256 k-points, spin-polarised, light settings) on 4 vCPUs (AMD EPYC), summing to 5.3 min.", "r²SCAN relaxation, 2 runs (4 atoms, 432 k-points, spin-polarised, 6 steps): 45 to 55 s each on 4 vCPUs (AMD EPYC).", "r²SCAN relaxation (4 atoms, 2,312 k-points, 4 steps): 13 s on 16 vCPUs (AMD EPYC).", "r²SCAN single point with band energies (4 atoms, 486 k-points, bands at 234 k-points): 20 s on 4 vCPUs (AMD EPYC).", "Together these used 34 vCPU-minutes."]}}